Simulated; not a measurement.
{"formula": "LiClO4", "space_group": "Pnma", "property": "relaxed structure and ground state", "method": {"name": "vdW-DF2", "program": "VASP 6.6.1", "in_general": "The crystal is relaxed with density functional theory in VASP, a plane-wave PAW code, using vdW-DF2, a nonlocal van der Waals functional, with spin. DFT starts from a learned potential's guess (PET-MAD or PET-OMat) where that lies near the starting structure, and from the starting structure too where the guess goes far. A few collinear magnetic orders are tried wherever a moment survives, and the relaxation keeps the starting symmetry unless such an order lowers it. All this is at 0 K, for perfectly ordered crystals, without zero-point energy, spin–orbit coupling or a Hubbard U. VASP gives the energies, forces and stresses, and our own optimiser moves the atoms and the cell, with the stress corrected for the finite cutoff."}, "values": {"volume_Å3_per_atom": 12.37, "density_g_per_cm3": 2.38, "formation_energy_eV_per_atom": -0.527, "band_gap_eV": 5.19, "least_direct_gap_eV": 5.23, "magnetic_order": "none"}, "structure": {"cell": {"a": 8.793, "b": 6.889, "c": 4.901}, "sites": [["Li", "4a", 0, 0, 0], ["Cl", "4c", 0.1822, 0.25, 0.4644], ["O", "4c", 0.1306, 0.25, 0.7529], ["O", "4c", 0.3529, 0.25, 0.4524], ["O", "8d", 0.1273, 0.0725, 0.3275]], "relaxed_in": "vdW-DF2", "starting_structure": "a measured one from the Crystallography Open Database", "before_relaxation": {"space_group": "Pnma", "cell": {"a": 8.657, "b": 6.913, "c": 4.832}, "sites": [["Li", "4a", 0, 0, 0], ["Cl", "4c", 0.1826, 0.25, 0.4581], ["O", "4c", 0.129, 0.25, 0.7395], ["O", "4c", 0.3499, 0.25, 0.4533], ["O", "8d", 0.1291, 0.0793, 0.3211]]}}, "measured": ["Measured at an unlisted temperature: a = 8.657 Å, b = 6.913 Å and c = 4.832 Å (Wickleder, Zeitschrift für anorganische und allgemeine Chemie 629, 1466, 2003; COD 1536552). The relaxed volume is 2.7% larger. In the measured cell, the relaxed fractional coordinates put every atom within 0.07 Å of its measured place."], "notes_on_the_results": {"notes": ["Relaxed LiClO₄: space group Pnma, 24 atoms in the primitive cell, 12.37 Å³ per atom, 2.38 g/cm³", "Neighbours: Li has 6 O (2 at 2.02, 2 at 2.17 and 2 at 2.40 Å) [LiO₆ octahedron, uneven bonds, angles 77 to 103°]. Cl has 4 O (3 at 1.48 and 1 at 1.50 Å). O1 has 1 Cl at 1.48 Å and 2 Li at 2.40 Å. O2 has 1 Cl at 1.50 Å and 2 Li at 2.17 Å. O3 has 1 Cl at 1.48 Å and 1 Li at 2.02 Å. The shortest Li–Li distance is 3.44 Å.", "Formation energy: −0.527 eV per atom, from bcc Li (space group Im-3m), Cl₂ molecules and O₂ molecules.", "Magnetism: no moments survive from a start with parallel spins.", "Band gap (vdW-DF2): 5.19 eV, indirect, from the zone-boundary point k = (0, 0.5, 0) to Γ. The least direct gap is 5.23 eV, at Γ. Here k is in the reciprocal axes of the conventional cell."]}, "run_times": {"this_calculation": ["The learned potential PET-MAD, first guess at the structure, which DFT may not use (24 atoms): 15 s on 4 vCPUs (AMD EPYC).", "VASP, vdW-DF2 single point, 2 runs (24 atoms): 69 s (16 k-points, spin-polarised, light settings) and 71 s (72 k-points) on 32 vCPUs.", "The learned potential PET-OMat, finite-difference Hessian to precondition DFT's relaxation (24 atoms): 14 s on 4 vCPUs (AMD EPYC).", "VASP, vdW-DF2 relaxation (24 atoms, 16 k-points, 5 steps): 2.8 min on 32 vCPUs (AMD EPYC).", "VASP, vdW-DF2 single point with band energies (24 atoms, 36 k-points, bands at 85 k-points): 2.5 min on 32 vCPUs (AMD EPYC).", "Together these used 4.1 vCPU-hours."]}}